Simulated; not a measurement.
{"formula": "Ba6Fe8S15", "space_group": "I4/m", "property": "surface energy and band edges", "of": {"face": "(1 1 0)", "terminations": ["Ba2S, with S at 0.68 Å beneath it as cut", "S, with Ba at 0.34 Å beneath it as cut"]}, "method": {"name": "r²SCAN on a slab, with HSE06 for the band edges that are marked so", "program": "dft", "known_error": "Magnets with a gap are untested, and on ten faces of other crystals ionisation energies were on average 0.8 eV too low in r²SCAN and 0.4 eV off in HSE06, and up to 1.7 and 1.1 too low."}, "notes": ["Those differ slightly, which adds to the error of any difference between the runs, and can by itself fail a check.", "The slab was started in the crystal's magnetic order, and no other was tried at the face.", "The moments are sizes, for each element's outermost atoms, however deep those lie. Each is within a sphere whose radius is about 0.4 of its atom's shortest bond, so a change in that bond at the face changes the value by that alone.", "The cut breaks 19.3 Ba–S (3.10 to 3.53 Å) bonds per nm², for the two new faces together.", "The slab's two sides differ, so its energy and stress are their means, and any pair of numbers is in the order of the terminations.", "The slab's atoms weren't shaken in DFT, so any distortion that orders the orbitals at the face may have been missed. In our tests with a U on six faces whose ions have a choice of orbitals, shaking lowered two surface energies, by 12 and 23%.", "The slab is bare and stoichiometric. A learned potential (PET-OMat) chose its cut and starting positions, from which r²SCAN relaxed it, with its middle held. A reconstruction may have been missed.", "The remaining notes are on the crystal's structure and ground state.", "r²SCAN's large moments can open a gap in a chalcogenide or pnictide of Fe, Co or Ni that is really a metal, as FeSe is, though a real gap may also be over twice as wide.", "r²SCAN can choose the wrong magnetic order, or give one to a crystal that really has none."], "caution": "Some of these results are doubtful; see the notes after them.", "structure": {"cell": {"a": 11.55, "c": 10.15}, "sites": [["Ba", "4e", 0, 0, 0.3044], ["Ba", "8h", 0.1266, 0.2516, 0], ["Fe", "16i", 0.0636, 0.3452, 0.3703], ["S", "2a", 0, 0, 0], ["S", "4c", 0, 0.5, 0], ["S", "8h", 0.3065, 0.6105, 0], ["S", "16i", 0.078, 0.7233, 0.2304]], "relaxed_in": "r²SCAN", "starting_structure": "a measured one from the Crystallography Open Database", "slab": {"atoms": 174, "thickness_A": 24.5, "surface_cell": {"a": 10.15, "b": 16.33, "gamma": 90.0}}}, "values": {"mean_surface_energy_J_per_m2": 0.56, "ionisation_energy_eV": [2.69, 4.36], "electron_affinity_eV": [2.33, 4.0], "ionisation_energy_hse06_eV": [3.31, 4.66], "electron_affinity_hse06_eV": [2.14, 3.5], "mean_tensile_surface_stress_averaged_over_directions_N_per_m": 0.0, "outer_atoms_move_out_from_slab_middle_A": [{"Ba": -0.45, "S": -0.19}, {"S": 0.11}], "moment_within_spheres_of_topmost_atoms_μB": [{"Fe": 3.35}, {"Fe": 3.35}], "their_moment_within_spheres_in_the_crystal_μB": [{"Fe": 3.31}, {"Fe": 3.31}]}, "ground_state": {"method": "r²SCAN", "program": "dft", "energy_above_hull_meV_per_atom": 14, "magnetic_order": "antiferromagnetic"}, "notes_on_the_results": {"notes": ["In HSE06 the crystal and the slab may have their open shells in different states, so its band edges are less sure.", "Another cut of this face gives 0.54 J/m²."]}, "run_times": {"this_property": ["The learned potential PET-OMat, first guess at the structure, which DFT may not use (58 atoms): 12 s on 4 vCPUs (AMD EPYC).", "The learned potential PET-OMat, screening and relaxations of candidate slabs, 6 runs: from 7 s (at most 96 atoms) to 14 min (at most 200 atoms, 11 faces) on 16 vCPUs (AMD EPYC), summing to 23 min.", "r²SCAN relaxation in a fixed cell, 8 runs (spin-polarised, cell with vacuum): from 2.4 min (58 atoms, 6 k-points, 6 steps) to 17 min (116 atoms, 6 k-points, 6 steps) on 16 vCPUs, summing to 51 min.", "r²SCAN relaxation in a fixed cell, 5 runs (spin-polarised, cell with vacuum): from 6.2 min (174 atoms, 6 k-points, 4 steps) to 18 min (174 atoms, 12 k-points, 6 steps) on 32 vCPUs, summing to 48 min.", "r²SCAN single point, 23 runs (spin-polarised): from 29 s (58 atoms, 3×3×3 k-mesh) to 13 min (174 atoms, 6 k-points, cell with vacuum) on 16 vCPUs (AMD EPYC), summing to 94 min.", "r²SCAN single point, 4 runs (spin-polarised, cell with vacuum): from 7.8 min (116 atoms, 20 k-points) to 24 min (174 atoms, 20 k-points) on 32 vCPUs, summing to 62 min.", "r²SCAN single point with band energies, 7 runs (spin-polarised): from 21 s (58 atoms, 8 k-points, bands at 1 k-point) to 28 min (174 atoms, 6 k-points, bands at 12 k-points, cell with vacuum) on 16 vCPUs (AMD EPYC), summing to 1.7 h.", "r²SCAN single point with band energies (174 atoms, 20 k-points, bands at 14 k-points, spin-polarised, cell with vacuum): 26 min on 32 vCPUs (AMD EPYC).", "HSE06 single point with band energies, 2 runs (58 atoms, 4 k-points, bands at 3 k-points, spin-polarised): 32 min to 1.9 h each on 32 vCPUs (AMD EPYC).", "PBEsol+U single point (58 atoms, 2 k-points, spin-polarised): 2.1 min on 4 vCPUs (AMD EPYC).", "PBEsol+U search for the lowest filling of the orbitals (58 atoms, 2 k-points, spin-polarised, light settings): 7.6 min on 16 vCPUs (AMD EPYC).", "PBEsol+U single point (58 atoms, 2 k-points, spin-polarised): 38 s on 4 vCPUs (AMD EPYC).", "HSE06 single point, 2 runs (58 atoms, 4 k-points, spin-polarised, cell with vacuum): 12 to 19 min each on 16 vCPUs (AMD EPYC).", "HSE06 single point, 2 runs (116 atoms, 2 k-points, spin-polarised, cell with vacuum): 16 to 17 min each on 32 vCPUs (Intel Xeon).", "HSE06 single point, out of memory, 2 runs (116 atoms, 4 k-points, spin-polarised, cell with vacuum): 25 to 34 s each on 16 vCPUs (AMD EPYC).", "Together these used 251 vCPU-hours.", "These runs were for 6 cuts of its faces together."]}}